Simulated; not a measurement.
{"formula": "Na4NpO2(CO3)3", "space_group": "Cc", "property": "magnetic ground state among collinear orders", "method": {"name": "r²SCAN+U (U = 1 eV on Np)", "program": "dft", "known_error": "Our tests don't give its error for the magnetic order of a compound of Np or Pu, and it can choose the wrong order, or give one to a crystal that really has none."}, "notes": ["The moments are spins alone, and a site's is that within a sphere whose radius is about 0.4 of its atom's shortest bond.", "A label such as O1 counts that element's sites, in the structure's order.", "The values with spin–orbit coupling rest on a further run, with no atom moved and the spins started along c. All the others leave it out. A small change in an actinide's spin doesn't show that the coupling matters little.", "The moments on neptunium are the spins alone, without the orbital moment, which opposes the spin and is usually as large or larger. The real moments on neptunium, and their order, may be quite different, or they may vanish.", "With spin–orbit coupling a gap in r²SCAN+U is usually too narrow, so it needn't be nearer the real one than the gap without."], "caution": "Some of these results are doubtful; see the notes after them.", "structure": {"cell": {"a": 9.275, "b": 16.032, "c": 6.365, "beta": 92.22}, "sites": [["Na", "4a", 0, 0.0039, 0], ["Na", "4a", 0.0884, 0.2175, 0.793], ["Na", "4a", 0.1324, 0.438, 0.7982], ["Na", "4a", 0.2823, 0.1526, 0.2129], ["Np", "4a", 0.0019, 0.3342, 0.2576], ["C", "4a", 0.2937, 0.0361, 0.7976], ["C", "4a", 0.3011, 0.3726, 0.2206], ["C", "4a", 0.4084, 0.3347, 0.7376], ["O", "4a", 0.0297, 0.3324, 0.5398], ["O", "4a", 0.0403, 0.189, 0.2024], ["O", "4a", 0.1979, 0.4278, 0.1926], ["O", "4a", 0.2009, 0.0206, 0.2952], ["O", "4a", 0.2562, 0.2972, 0.2458], ["O", "4a", 0.2628, 0.1141, 0.8323], ["O", "4a", 0.3221, 0.2741, 0.7804], ["O", "4a", 0.3707, 0.4097, 0.731], ["O", "4a", 0.4289, 0.0225, 0.7632], ["O", "4a", 0.432, 0.3924, 0.2239], ["O", "4a", 0.4739, 0.1636, 0.4755]], "relaxed_in": "r²SCAN+U (U = 1 eV on Np)", "starting_structure": "a guess, made by putting other elements into another crystal's structure, and relaxing or resizing it with learned potentials"}, "values": {"magnetic_order": "ferromagnetic", "kind_of_order_is_decided_in_this_method": false, "net_moment_μB_per_formula_unit": 1.0, "magnetisation_T": 0.049, "site_moments_μB": {"Np": 0.86, "O1": -0.04, "O11": -0.04}, "with_spin_orbit": {"sizes_of_spin_moments_μB": {"Np": 0.81}, "net_spin_moment_μB_per_formula_unit": 0.95}, "without_it_on_the_same_k_points": {"sizes_of_spin_moments_μB": {"Np": 0.86}, "net_spin_moment_μB_per_formula_unit": 1.0}, "list_of_orders": [{"order": "spins opposed in half of the Np–Np pairs at 6.15 Å and half at 6.20 Å", "energy_meV_per_magnetic_atom": -0.1}, {"order": "spins opposed in all of the Np–Np pairs at 6.15 Å and half at 6.20 Å", "energy_meV_per_magnetic_atom": -0.1}, {"order": "spins opposed in none of the Np–Np pairs at 6.15 Å and half at 6.20 Å", "energy_meV_per_magnetic_atom": -0.1}, {"order": "spins opposed in all of the Np–Np pairs at 6.15 Å and all at 6.20 Å", "energy_meV_per_magnetic_atom": 0.0}, {"order": "parallel spins", "energy_meV_per_magnetic_atom": 0}]}, "ground_state": {"method": "r²SCAN+U", "program": "dft", "energy_above_hull_meV_per_atom": 0}, "notes_on_the_results": {"notes": ["By their coarse meshes of k-points, the list's energies can be several meV off.", "The lowest orders that were compared lie within 1 meV per magnetic atom of each other, so in this method the crystal would order only below about 10 K, if at all, unless other pairs of spins couple more strongly.", "The magnetic order is undecided, since the lowest states are too close to rank with confidence. One of them has opposed spins and no net moment, and the values are for another.", "This is the lowest state found from ten collinear starts. The list's distances and energies, per Np, are from rougher runs with fewer k-points, on the structure relaxed from parallel spins. The differences below zero are too small for those runs to tell, and the lowest had no final run. The list leaves out further states, from 0.0 up.", "The electrons with a U may settle in several states, and this is the lowest that a search found in this cell."]}}